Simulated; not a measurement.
{"formula": "Rb2Y2BiO6", "space_group": "C2/m", "property": "band gap", "method": {"name": "HSE06, without phonons or spin–orbit coupling, but for the values that name the coupling", "program": "dft", "known_error": "We have no test on such magnets, and in our tests on 44 magnetic insulators of 3d metals HSE06 missed the measured gap by 0.7 eV on average."}, "notes": ["The least direct gap is taken within one spin.", "HSE06's band edges were sought on its k-mesh, at points where the ground state's bands lie at or near their edges, and where its own levels pointed to a narrower gap. So a place that symmetry doesn't fix is usually taken from those bands, and is only rough.", "That is with the moments along c, and is only an estimate, since a magnet's band edges may be other states in the two methods.", "Coordinates of k are in the reciprocal axes of the conventional cell.", "The remaining notes are on the crystal's structure and ground state.", "r²SCAN can choose the wrong magnetic order, or give one to a crystal that really has none."], "caution": "The crystal's structure or ground state is in some doubt; see the notes after the results.", "values": {"band_gap_eV": 0.94, "gap_type": "between opposite spins", "valence_top_at": "near k = (0.22, 0.37, 0.4)", "conduction_bottom_at": "Γ", "least_direct_gap_eV": 2.56, "least_direct_gap_at": "Γ", "band_gap_with_spin_orbit_eV": 0.94, "sizes_of_the_largest_moments_within_atomic_spheres_μB": {"O": 0.15, "Bi": 0.12}}, "structure": {"cell": {"a": 5.995, "b": 10.37, "c": 6.915, "beta": 106.33}, "sites": [["Rb", "4g", 0, 0.166, 0], ["Y", "4h", 0, 0.3345, 0.5], ["Bi", "2c", 0, 0, 0.5], ["O", "4i", 0.2709, 0, 0.3303], ["O", "8j", 0.2188, 0.1687, 0.6693]], "relaxed_in": "r²SCAN", "starting_structure": "a calculated one from the Alexandria database"}, "ground_state": {"method": "r²SCAN", "program": "dft", "energy_above_hull_meV_per_atom": 97, "band_gap_eV": 0.29, "band_gap_with_spin_orbit_eV": 0.29, "magnetic_order": "ferromagnetic", "kind_of_order_is_decided_in_this_method": false}, "notes_on_the_results": {"notes": ["The valence top is in the majority spin, and the conduction bottom in the other.", "Spin–orbit coupling doesn't change the gap in r²SCAN on this structure, and so is taken not to change HSE06's.", "The remaining notes are on the crystal's structure and ground state.", "The magnetic order is undecided, since a rougher run with opposed spins, which are slight within the atomic spheres, ended near or below parallel spins and wasn't followed up.", "By the formula's charges, its Bi has a partly filled s shell, so in the real crystal those ions may split into two valences, and have no moments. In our tests the lowest forms of BaBiO₃, SrBiO₃ and BiO₂ had two Bi sites and no moments."]}, "run_times": {"this_property": ["HSE06 single point with band energies, 2 runs (11 atoms, 36 k-points, spin-polarised): 22 s (bands at 5 k-points) and 34 s (bands at 7 k-points) on 16 vCPUs (Intel Xeon)."]}}